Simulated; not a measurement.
{"formula": "Fe2Cr(PO4)3", "space_group": "R-3c", "property": "refractive index and optical absorption", "method": {"name": "r²SCAN+U by independent particles, moved to HSE06's gap, without excitons, local fields, phonons or spin–orbit coupling", "program": "dft", "known_error": "We have no test on magnets, and in our tests on 54 other crystals with direct gaps over 1.2 eV, it missed the refractive index measured below the gap by 3% on average."}, "notes": ["In a magnet one shift for all transitions is crude, and those within an ion's own shell, which colour many such crystals, are missing.", "The onsets share the error of HSE06's gap. In our tests on 44 magnetic insulators of 3d metals, HSE06 missed the measured gap, mostly an edge of absorption, by 0.7 eV on average, and was usually too wide.", "Coordinates of k are in the reciprocal axes of the conventional cell.", "The remaining notes are on the crystal's structure and ground state.", "In our tests on oxides, the gap in r²SCAN with a U missed measured ones by 0.5 eV on average, and was about as often too wide as too narrow.", "r²SCAN+U can choose the wrong magnetic order, or give one to a crystal that really has none."], "values": {"refractive_index_at_long_wavelengths": 1.83, "electronic_permittivity": 3.33, "refractive_index_at_589_nm": 1.87, "refractive_index_at_589_nm_by_polarisation": {"across c": 1.87, "along c": 1.89}, "birefringence_at_long_wavelengths": 0.02, "birefringence_at_589_nm": 0.016, "abbe_number": 22, "onset_of_direct_absorption_at_1_per_μm_eV": 4.1, "onset_above_band_gap_eV": 0.07, "onset_of_direct_absorption_at_10_per_μm_eV": 4.34, "direct_absorption_at_589_nm_per_μm": 0, "efficiency_of_an_ideal_solar_cell_0.5_μm_thick_by_direct_absorption_percent": 0.0}, "structure": {"cell": {"a": 8.548, "c": 20.001}, "sites": [["Fe", "12c", 0, 0, 0.1464], ["Cr", "6b", 0, 0, 0], ["P", "18e", 0.2999, 0, 0.25], ["O", "36f", 0.0076, 0.1748, 0.9289], ["O", "36f", 0.0128, 0.2067, 0.3122]], "relaxed_in": "r²SCAN+U (U = 2.5 eV on Fe and 1 eV on Cr)", "starting_structure": "a calculated one from the Materials Project"}, "ground_state": {"method": "r²SCAN+U", "program": "dft", "energy_above_hull_meV_per_atom": 42, "magnetic_order": "antiferromagnetic"}, "notes_on_the_results": {"notes": ["Every transition is moved up by 1.28 eV, which makes the least direct gap 4.05 eV, as in HSE06. The band gap in HSE06 is 4.03 eV, and without phonons nothing is absorbed between the two.", "The transition across r²SCAN+U's least direct gap, at the zone-boundary point k = (0, 0, 1.5), is forbidden or nearly so: its Kane energy 2|p|²/m is under 0.01 eV. The first transition at that point whose mean Kane energy is 1 eV or more lies 1.46 eV higher.", "Up to 11 eV, the mean ε₂, smoothed by 0.1 eV, has peaks of 2.9 at 4.6 eV, 3.1 at 6.0 eV and 2.0 at 6.9 eV."]}, "run_times": {"this_property": ["HSE06 single point with band energies (36 atoms, 16 k-points, bands at 3 k-points, spin-polarised): 76 s on 16 vCPUs (AMD EPYC).", "r²SCAN+U single point with independent-particle optics (36 atoms, 98 k-points, 259 bands, k·p interpolation between the k-points, spin-polarised): 78 s on 16 vCPUs (AMD EPYC).", "r²SCAN+U single point with independent-particle optics (36 atoms, 98 k-points, 1 k-point for the optics, 84 empty bands, spin-polarised): 57 s on 16 vCPUs (AMD EPYC).", "Together these used 56 vCPU-minutes."]}}